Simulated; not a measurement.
{"series": "Ga on La's site in different crystals", "what_changes": "the host, in order of its band gap", "about": "These values are gathered from the members' own records, and the series may have further members that aren't given here. A pair of members is compared in the methods that have both. The methods disagree on it if two put it in opposite orders, each by more than any stated margin, and it's otherwise too close to tell if one is within that margin. Signs are counted likewise. A percentage is null where the mean size is within the margin. Agreement between methods doesn't show that they're right.", "quantities": [{"quantity": "the donor level, at which it stops being positive, in eV below the conduction-band bottom", "methods_and_checks": ["Each member is one guest atom in a supercell at one k-point, corrected for the cell's size, and usually by a larger cell in r²SCAN, which in narrow gaps has four. With VASP its structures were searched for in PBEsol and relaxed in r²SCAN, with rVV10 where that is named. The hybrids HSE06 and DD-RSH-CAM, in our DFT code, start mainly from those and from each other's, and r²SCAN's levels are set against HSE06's band edges, so the three aren't independent. Spin–orbit coupling is left out. Where an element has several sites, members may be on different ones. A value that isn't settled is left out, and the members' own records have further doubts. On 104 measured levels r²SCAN was 14% of the gap off on average, which passed our mark. It missed on 3d metals on a site and in Ge. On 105 measured levels HSE06 was 13% of the gap off on average, which passed our mark. It missed on 3d metals on a site, on interstitials and in Ge. On 98 measured levels DD-RSH-CAM was 16% of the gap off on average, which passed our mark. It missed on 3d metals on a site, on interstitials, in Ge, on single acceptors, on interstitial hydrogen and on 3d metals. The tests of the method as it's run here weren't blind: the calculation, and our rules for which values count, were refined after results on those cases had been seen, though nothing was fitted to them. In earlier blind tests against measurement, all three passed our mark on hydrogen and missed it on single donors, and r²SCAN passed it on 3d metals and missed it on single acceptors. A level in the gap is never negative, so the tally of signs says nothing here."], "members": [{"member": "La2O3 (Ia-3)", "note": "It is (+2/0) in each method.", "r²SCAN": 3.93, "HSE06": 3.75, "DD-RSH-CAM": 3.98}, {"member": "La2O3 (P-3m1)", "note": "It is (+2/0) in each method.", "r²SCAN": 4.3, "HSE06": 4.14, "DD-RSH-CAM": 4.39}, {"member": "LaAlO3 (R-3c)", "note": "It is (+2/0) in HSE06 and DD-RSH-CAM. It rests on a trapped carrier's orbital in r²SCAN. It has no larger supercell.", "r²SCAN": 4.75, "HSE06": 4.98, "DD-RSH-CAM": 5.16}], "agreement": {"margin": 0.05, "all methods": {"on_each_member's_sign": {"agree": 3, "disagree": 0}, "on_each_pair's_order": {"agree": 3, "disagree": 0}}, "HSE06 against r²SCAN": {"on_each_member's_sign": {"agree": 3, "disagree": 0}, "on_each_pair's_order": {"agree": 3, "disagree": 0}, "mean_difference": -0.0367, "mean_absolute_difference_as_percent_of_the_mean_size": 4.4, "mean_absolute_difference_in_changes_between_members_as_percent_of_their_mean_size": 50.0}, "DD-RSH-CAM against r²SCAN": {"on_each_member's_sign": {"agree": 3, "disagree": 0}, "on_each_pair's_order": {"agree": 3, "disagree": 0}, "mean_difference": 0.183, "mean_absolute_difference_as_percent_of_the_mean_size": 4.2, "mean_absolute_difference_in_changes_between_members_as_percent_of_their_mean_size": 43.9}}}, {"quantity": "the acceptor level, at which it turns negative, in eV above the valence-band top", "methods_and_checks": ["Each member is one guest atom in a supercell at one k-point, corrected for the cell's size, and usually by a larger cell in r²SCAN, which in narrow gaps has four. With VASP its structures were searched for in PBEsol and relaxed in r²SCAN, with rVV10 where that is named. The hybrids HSE06 and DD-RSH-CAM, in our DFT code, start mainly from those and from each other's, and r²SCAN's levels are set against HSE06's band edges, so the three aren't independent. Spin–orbit coupling is left out. Where an element has several sites, members may be on different ones. A value that isn't settled is left out, and the members' own records have further doubts. On 104 measured levels r²SCAN was 14% of the gap off on average, which passed our mark. It missed on 3d metals on a site and in Ge. On 105 measured levels HSE06 was 13% of the gap off on average, which passed our mark. It missed on 3d metals on a site, on interstitials and in Ge. On 98 measured levels DD-RSH-CAM was 16% of the gap off on average, which passed our mark. It missed on 3d metals on a site, on interstitials, in Ge, on single acceptors, on interstitial hydrogen and on 3d metals. The tests of the method as it's run here weren't blind: the calculation, and our rules for which values count, were refined after results on those cases had been seen, though nothing was fitted to them. In earlier blind tests against measurement, all three passed our mark on hydrogen and missed it on single donors, and r²SCAN passed it on 3d metals and missed it on single acceptors. A level in the gap is never negative, so the tally of signs says nothing here."], "members": [{"member": "La2O3 (Ia-3)", "note": "It is (0/−2) in each method.", "r²SCAN": 4.0, "HSE06": 3.98, "DD-RSH-CAM": 4.95}, {"member": "La2O3 (P-3m1)", "note": "It is (0/−2) in each method.", "r²SCAN": 4.0, "HSE06": 4.04, "DD-RSH-CAM": 4.83}, {"member": "LaAlO3 (R-3c)", "note": "It is (0/−2) in each method. It has no larger supercell.", "r²SCAN": 3.25, "HSE06": 3.36, "DD-RSH-CAM": 4.15}], "agreement": {"margin": 0.05, "all methods": {"on_each_member's_sign": {"agree": 3, "disagree": 0}, "on_each_pair's_order": {"agree": 2, "disagree": 1}}, "HSE06 against r²SCAN": {"on_each_member's_sign": {"agree": 3, "disagree": 0}, "on_each_pair's_order": {"agree": 2, "disagree": 0, "too_close_to_tell": 1}, "mean_difference": 0.0433, "mean_absolute_difference_as_percent_of_the_mean_size": 1.5, "mean_absolute_difference_in_changes_between_members_as_percent_of_their_mean_size": 17.3}, "DD-RSH-CAM against r²SCAN": {"on_each_member's_sign": {"agree": 3, "disagree": 0}, "on_each_pair's_order": {"agree": 2, "disagree": 0, "too_close_to_tell": 1}, "mean_difference": 0.893, "mean_absolute_difference_as_percent_of_the_mean_size": 23.8, "mean_absolute_difference_in_changes_between_members_as_percent_of_their_mean_size": 16.0}}}, {"quantity": "formation energy from the elements at 0 K, with the Fermi level in mid-gap, in eV", "methods_and_checks": ["The guest comes from its element at 0 K, and any atom that it replaces returns to its own, so no compound limits their chemical potentials. The Fermi level is in the middle of HSE06's gap, and each method has its own lowest charge there. The elements have r²SCAN's structures and magnetic orders in each method, but for weak moments and moves worth under 0.05 eV, and any change that r²SCAN found in a larger supercell is added in each. Unless it's noted otherwise, the r²SCAN and rev-vdW-DF2 values are VASP's, shifted by our DFT code's difference from it on single points in r²SCAN. The HSE06 value comes from the same code and supercells as its levels, with no dispersion forces. The rev-vdW-DF2 value comes from single points in VASP on r²SCAN's structures and spins, at each charge within 0.5 eV of the lowest in r²SCAN. HSE06's and rev-vdW-DF2's formation energies haven't been checked against measurements."], "members": [{"member": "La2O3 (Ia-3)", "note": "HSE06's value rests on elemental La, and a hybrid is poorly suited to a metal with partly filled d bands.", "r²SCAN": 5.46, "HSE06": 5.5, "rev-vdW-DF2": 5.33}, {"member": "La2O3 (P-3m1)", "note": "HSE06's value rests on elemental La, and a hybrid is poorly suited to a metal with partly filled d bands.", "r²SCAN": 4.71, "HSE06": 4.59, "rev-vdW-DF2": 4.69}, {"member": "LaAlO3 (R-3c)", "note": "HSE06's value rests on elemental La, and a hybrid is poorly suited to a metal with partly filled d bands. It has no larger supercell.", "r²SCAN": 7.06, "HSE06": 6.78, "rev-vdW-DF2": 6.78}], "agreement": {"margin": 0.1, "all methods": {"on_each_member's_sign": {"agree": 3, "disagree": 0}, "on_each_pair's_order": {"agree": 3, "disagree": 0}}, "HSE06 against r²SCAN": {"on_each_member's_sign": {"agree": 3, "disagree": 0}, "on_each_pair's_order": {"agree": 3, "disagree": 0}, "mean_difference": -0.12, "mean_absolute_difference_as_percent_of_the_mean_size": 2.6, "mean_absolute_difference_in_changes_between_members_as_percent_of_their_mean_size": 13.6}, "rev-vdW-DF2 against r²SCAN": {"on_each_member's_sign": {"agree": 3, "disagree": 0}, "on_each_pair's_order": {"agree": 3, "disagree": 0}, "mean_difference": -0.143, "mean_absolute_difference_as_percent_of_the_mean_size": 2.5, "mean_absolute_difference_in_changes_between_members_as_percent_of_their_mean_size": 11.1}}}]}